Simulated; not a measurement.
{"material": "amorphous Al₇₇La₂₃ oxynitride with 24% N", "nominal_atomic_percent": {"Al": 32.92, "La": 9.83, "N": 13.74, "O": 43.51}, "how_its_cells_were_made": "The learned potential PET-MAD-S 1.6 cooled 6 melts of about 102 atoms (starting temperature 3500 to 4200 K) at 77 to 93 K/ps, with its pressure corrected to DFT's, to 45% of their starting temperature, and then to 300 K in a few ps. VASP, in r²SCAN+rVV10 without spin, then relaxed each glass's atoms and volume at 0 K. Springs kept the hot anions from pairing. So fast a quench leaves more disorder than a real glass has, and the composition may really crystallise or unmix.", "cell": "Number 2 of 6. One cell's values scatter about the glass's.", "atoms_in_the_cell": {"Al": 34, "La": 10, "N": 14, "O": 45}, "structure": {"method": "A learned potential's quench, last relaxed in r²SCAN+rVV10 by our DFT code.", "cubic_cell_side_angstrom": 10.972, "positions_angstrom": {"Al": [[3.99, 2.97, 2.82], [7.59, 8.97, 0.41], [0.53, 7.53, 7.3], [3.23, 7.4, 6.49], [0.84, 2.98, 2.28], [4.81, 9.99, 10.61], [6.63, 2.11, 7.47], [5.32, 1.64, 0.38], [9.99, 4.86, 1.43], [6.97, 10.17, 8.65], [4.38, 1.35, 5.43], [8.35, 7.85, 6.86], [3.5, 1.86, 9.02], [0.28, 1.76, 10.21], [0.98, 9.69, 5.25], [2.14, 0.56, 3.37], [6.58, 10.29, 6.23], [7.46, 1.38, 4.7], [3.99, 10.09, 7.71], [8.33, 0.97, 10.67], [5.2, 6.83, 0.13], [6.78, 10.4, 2.98], [10.46, 4.39, 6.7], [8.95, 4.08, 3.76], [7.76, 4.95, 6.83], [2.8, 7.79, 9.49], [2.4, 10.84, 0.05], [4.07, 9.41, 4.77], [8.95, 3.51, 9.26], [8.78, 1.74, 2.55], [4.26, 10.87, 2.37], [5.93, 3.89, 4.88], [10.78, 1.69, 4.9], [1.65, 1.45, 7.03]], "La": [[10.37, 9.75, 1.65], [1.53, 4.71, 9.75], [2.73, 6.0, 1.88], [2.29, 4.51, 5.24], [6.91, 4.37, 1.12], [9.58, 6.75, 9.62], [10.52, 6.86, 4.25], [5.08, 4.81, 8.51], [9.86, 10.83, 7.95], [6.46, 6.84, 3.95]], "N": [[1.66, 8.29, 6.16], [3.51, 6.44, 10.46], [7.95, 10.24, 10.12], [3.89, 1.28, 3.54], [4.74, 10.53, 6.07], [9.92, 8.43, 7.6], [9.55, 1.8, 9.59], [3.83, 0.9, 10.58], [9.07, 2.14, 4.36], [7.48, 0.47, 7.39], [0.62, 1.44, 3.24], [7.55, 3.61, 8.04], [6.07, 2.21, 5.58], [0.42, 0.34, 6.08]], "O": [[5.26, 10.22, 8.94], [7.34, 10.52, 4.7], [2.44, 3.69, 2.47], [9.14, 8.07, 0.38], [2.96, 2.2, 6.06], [3.1, 9.28, 10.49], [4.98, 3.01, 1.41], [0.7, 0.08, 10.7], [9.04, 4.66, 10.75], [7.09, 1.19, 2.9], [0.36, 5.89, 6.43], [7.75, 9.26, 2.15], [10.83, 4.24, 3.13], [6.94, 2.06, 10.87], [9.08, 4.69, 5.59], [9.2, 0.66, 1.27], [1.17, 7.2, 8.97], [2.49, 10.11, 4.36], [5.05, 2.24, 8.21], [6.32, 5.75, 10.3], [2.58, 10.61, 1.82], [5.86, 8.51, 0.04], [4.41, 7.74, 5.17], [6.99, 8.91, 7.29], [0.45, 5.76, 0.77], [7.11, 4.34, 3.67], [3.4, 3.6, 9.52], [5.29, 6.35, 1.86], [5.12, 9.65, 3.32], [1.33, 2.15, 8.74], [0.41, 3.03, 6.06], [4.41, 4.16, 4.07], [10.91, 9.18, 3.82], [6.2, 5.2, 6.02], [8.08, 6.38, 7.77], [2.83, 0.38, 8.0], [3.29, 5.71, 6.98], [1.81, 6.31, 3.83], [8.91, 3.35, 1.95], [0.64, 2.94, 0.5], [5.53, 10.9, 1.16], [8.96, 5.81, 2.65], [3.65, 8.34, 7.99], [10.3, 4.43, 8.44], [8.26, 7.5, 5.14]]}}, "density": {"method": "The volume that VASP's r²SCAN+rVV10 gave after the learned potential's quench.", "known_error": "It was 4% from the measured density (root mean square) in 45 oxide glasses and dense films.", "g_per_cm3": 4.05}, "thermal_conductivity": {"method": "Calculated by the harmonic theory of Allen and Feldman, in r²SCAN+rVV10 without spin, by our plane-wave PAW DFT code. That relaxed the cell's atoms again at its volume, to 0.003 eV/Å, and found its force constants by perturbation theory, at 500 eV and Γ. They were interpolated to 4×4×4 wavevectors, with the long-ranged forces of the Born charges. A mode's diffusivity sums its couplings to the others by the heat flux, and we gave that sum's delta function a Gaussian's standard deviation of 1.3 meV, which is four spacings of the lower half of the modes. The modes have Bose–Einstein statistics, and the structure is frozen at every temperature. Anharmonicity, the long free paths of sound waves, any electrons' heat and a film's interfaces are left out.", "known_error": "It usually reads low, and it failed its check on films. For about 55 bulk oxide glasses at room temperature, it gave a median 0.8 of the measured value, and 0.65 to 1.1 for eight in ten. About a quarter of those were measured as diffusivities, which we multiplied by our own heat capacities. For 19 oxide and nitride films the median was 0.8 too, but that range was 0.5 to 1.6, and it predicted the changes between one laboratory's films no better than assuming none. In–Zn and In–Ga–Zn oxides read 0.45 to 0.75, and no oxide of Hf or Zr could be checked. Other temperatures are nearly unchecked, and the cold values can be much lower still, as Si₃N₄'s was at 100 K.", "at_300_k_w_per_m_k": 0.97, "along_x_y_and_z_at_300_k_w_per_m_k": [1.01, 0.797, 1.1], "by_temperature_w_per_m_k": {"100 K": 0.398, "150 K": 0.611, "200 K": 0.77, "250 K": 0.886, "300 K": 0.97, "400 K": 1.08, "500 K": 1.14, "600 K": 1.18}}, "dielectric_response": {"method": "Perturbation theory in r²SCAN+rVV10 by our DFT code, on a shifted 2×2×2 mesh, with the ions' part from the harmonic modes at Γ. One soft mode can dominate that part in a cell.", "known_error": "These weren't themselves checked against measurements. In 356 oxide cells both constants were a median 2% above those of a method in VASP, whose static constant erred by about 25% against measured oxides. That one was 1.6 to 1.8 times too high for five of nine films with much La or Zr, and only 0.4 to 0.6 of the four highest measured constants, those of Nb₂O₅, SrTa₂O₆, LaLuO₃ and a bismuth borate.", "electronic_dielectric_constant": 3.55, "static_dielectric_constant": 12.6, "mean_born_charges_e": {"Al": 2.62, "La": 4.0, "N": -2.38, "O": -2.13}}, "run_times": ["r²SCAN+rVV10 relaxation, perturbation theory with a field and Allen–Feldman sums in our DFT code (103 atoms): 447 s on 16 vCPUs (AMD EPYC)."]}